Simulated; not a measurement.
{"formula": "Rh4PdBe5", "space_group": "P4/mmm", "property": "Bader charges", "method": {"name": "r²SCAN, with Bader's analysis of the density", "program": "our DFT code", "known_error": "In our tests on over 100 crystals, our DFT code's and VASP's mean charges of an element differed by 0.01 e in the median, and by about 0.3 e at most, in perchlorates, where our DFT code's match a calculation with all the electrons."}, "notes": ["Sites are numbered by element in the order of the structure's list, and are given only where an element's atoms differ by 0.05 e or more.", "A Bader charge is not an oxidation state: in a salt it's usually smaller, and in an alloy it also counts how the atoms share the space.", "Our own script averages the atoms' charges, and gives any maximum of the density on a bond between two like atoms of a non-metal or metalloid to those atoms.", "Electrons between the atoms, as in an electride, count as an atom's unless the density has a maximum there."], "values": {"mean_charges_e": {"Rh": -1.67, "Pd": -1.16, "Be": 1.57}, "charges_of_unlike_sites_e": {"Rh1": -1.76, "Rh2": -1.58}, "mean_basin_volumes_Å3": {"Rh": 19.4, "Pd": 18.6, "Be": 2.1}}, "structure": {"cell": {"a": 2.776, "c": 13.841}, "sites": [["Rh", "2g", 0, 0, 0.2015], ["Rh", "2g", 0, 0, 0.4007], ["Pd", "1a", 0, 0, 0], ["Be", "1d", 0.5, 0.5, 0.5], ["Be", "2h", 0.5, 0.5, 0.1091], ["Be", "2h", 0.5, 0.5, 0.3018]], "relaxed_in": "r²SCAN", "starting_structure": "a calculated one from the Open Quantum Materials Database"}, "ground_state": {"method": "r²SCAN", "program": "our DFT code", "energy_above_hull_meV_per_atom": 2, "magnetic_order": "none"}, "run_times": {"this_property": ["Our DFT code, r²SCAN single point with Bader charges (10 atoms, 800 k-points): 36 s on 4 vCPUs (Intel Xeon)."]}}